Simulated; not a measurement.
{"formula": "Cu5Au", "space_group": "Amm2", "property": "Bader charges", "method": {"name": "r²SCAN, with Bader's analysis of the density", "program": "our DFT code", "known_error": "In our tests on over 100 crystals, our DFT code's and VASP's mean charges of an element differed by 0.01 e in the median, and by about 0.3 e at most, in perchlorates, where our DFT code's match a calculation with all the electrons."}, "notes": ["Sites are numbered by element in the order of the structure's list, and are given only where an element's atoms differ by 0.05 e or more.", "A Bader charge is not an oxidation state: in a salt it's usually smaller, and in an alloy it also counts how the atoms share the space.", "Our own script averages the atoms' charges, and gives any maximum of the density on a bond between two like atoms of a non-metal or metalloid to those atoms.", "Electrons between the atoms, as in an electride, count as an atom's unless the density has a maximum there.", "The values leave out spin–orbit coupling."], "caution": "The crystal's structure or ground state is in some doubt; see the notes after the results.", "structure": {"cell": {"a": 4.24, "b": 2.662, "c": 13.414}, "sites": [["Cu", "2a", 0, 0, 0], ["Cu", "2a", 0, 0, 0.319], ["Cu", "2a", 0, 0, 0.6591], ["Cu", "2b", 0.5, 0, 0.2063], ["Cu", "2b", 0.5, 0, 0.552], ["Au", "2b", 0.5, 0, 0.8804]], "relaxed_in": "r²SCAN", "starting_structure": "a calculated one from the Alexandria database"}, "values": {"mean_charges_e": {"Cu": 0.09, "Au": -0.46}, "charges_of_unlike_sites_e": {"Cu1": 0.1, "Cu2": 0.17, "Cu3": 0.0, "Cu4": 0.09, "Cu5": 0.09}, "mean_basin_volumes_Å3": {"Cu": 11.7, "Au": 17.4}}, "ground_state": {"method": "r²SCAN", "program": "our DFT code", "energy_above_hull_meV_per_atom": 49, "magnetic_order": "none"}, "notes_on_the_results": {"notes": ["The remaining notes are on the crystal's structure and ground state.", "Another structure of this formula, one from Alexandria in space group Cmmm, lies 40 meV per atom below the crystal."]}, "run_times": {"this_property": ["Our DFT code, r²SCAN single point with Bader charges (6 atoms, 1,120 k-points): 80 s on 4 vCPUs (Intel Xeon)."]}}